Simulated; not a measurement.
{"formula": "Ba2TeSe3", "space_group": "Immm", "property": "lattice thermal conductivity", "of": {"temperature_K": 300}, "method": {"name": "harmonic phonons by finite displacements in r²SCAN+rVV10", "program": "Our DFT code for the forces and phonopy 4.13 for the interpolation, with our own scripts for the force constants and sums", "known_error": "In our tests of r²SCAN, 11 of 136 crystals with a measured structure had an imaginary mode, and in 7 crystals whose lowest mode was at 20i to 73i cm⁻¹, VASP's lay within 9 cm⁻¹ of it."}, "notes": ["The electrons are smeared by 0.15 eV, which weakens any anomaly that comes from the Fermi surface.", "In a metal an imaginary mode can depend on the functional: in our test on a compound without moments, one of about 70i cm⁻¹ in r²SCAN was a real 75 in PBEsol.", "The k-points can move a metal's low modes far: in our tests a denser mesh raised one by half in one metal, and made a large imaginary one real in another.", "The values leave out spin–orbit coupling."], "caution": "Some of these results are doubtful; see the notes after them.", "values": {"conductivity_W_per_m_K": null}, "structure": {"cell": {"a": 4.34, "b": 5.388, "c": 17.029}, "sites": [["Ba", "4i", 0, 0, 0.3542], ["Te", "2a", 0, 0, 0], ["Se", "2d", 0.5, 0, 0.5], ["Se", "4i", 0, 0, 0.1656]], "relaxed_in": "r²SCAN+rVV10", "starting_structure": "a calculated one from the Alexandria database"}, "ground_state": {"method": "r²SCAN+rVV10", "program": "our DFT code", "energy_above_hull_meV_per_atom": 43, "magnetic_order": "none"}, "notes_on_the_results": {"notes": ["No conductivity was calculated, since the Boltzmann equation needs every phonon to be real.", "The imaginary modes weren't calculated again with more k-points, although too few can make one where the bands are steep.", "There are imaginary modes at 2 of the 5 wavevectors that were calculated. The lowest calculated mode is 44i cm⁻¹ at Γ. It has 62% of its kinetic energy on Te, 28% on Se and 10% on Ba, and moves the atoms mostly along a. Te moves furthest. So the crystal, as calculated, would distort at 0 K, unless zero-point motion prevents it. Heat can make such a structure stable, which harmonic phonons can't show."]}, "run_times": {"this_property": ["Our DFT code, r²SCAN+rVV10 single point (6 atoms, 512 k-points): 27 s on 4 vCPUs (AMD EPYC).", "Our DFT code, r²SCAN+rVV10 single point, 32 runs: from 18 s (6 atoms, 512 k-points) to 47 s (12 atoms, 256 k-points) on 16 vCPUs (AMD EPYC), summing to 17 min.", "phonopy, phonon spectrum and thermal properties from given force constants (6 atoms): 1 s on 4 vCPUs (Intel Xeon).", "phonopy, phonon density of states from given force constants (6 atoms): 1 s on 4 vCPUs (Intel Xeon).", "Together these used 4.7 vCPU-hours."]}}